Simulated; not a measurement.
{"film": "amorphous GeS₂", "gas": "HBr", "bond": "S–S", "reaction": "S–S + HBr → S–Br + H–S", "method": "Plane-wave PAW DFT in VASP 6.6.1, at Γ, in fixed periodic cells with one molecule and no spin. The learned potential PET-MAD, with D3(BJ), proposed paths from each bond's roomiest sides, chose the bonds that DFT repeats, and chose the optimiser's steps. r²SCAN+rVV10 converged every minimum and saddle on its own forces at 400 eV, and relaxed down both sides of each saddle. Vibrations, and the energies that an outcome or a doubt quotes, are also at those settings. The other energies are single points at those structures, at 600 eV and with harder PAW datasets for most non-metals, in r²SCAN+rVV10, r²SCAN, rev-vdW-DF2 and PBE0-D3(BJ), of which the last three may prefer other structures. The top and the products were also tried as a triplet and with opposed spins, in r²SCAN+rVV10.", "cells": "The film is modelled by 6 periodic cells, with no surface, which were chosen from 10 for a low energy and a wide gap. First a learned NEP potential quenched them from the melt at a median of about 0.5 K/ps under 0.3 GPa, and the learned PET-MAD-S 1.6 annealed those. r²SCAN, in an earlier build of our DFT code, then aged each by keeping whichever of over 100 local disturbances lowered it, and r²SCAN+rVV10 relaxed it to zero stress. This record uses 5 of them, with their atoms relaxed again in VASP.", "atoms_in_a_cell": {"Ge": 34, "S": 68}, "check_against_measurements": "These reactions missed our check against the literature, which is thin, and covers only H₂O and H₂ at Si–O, Ge–O, Si–Si and Si–N. With zero-point energies, r²SCAN+rVV10's lowest energies of reaction were 0.5 to 1.6 eV under four measured enthalpies, in silica, a sodium silicate and amorphous silicon, with one sign right. That mean error of 1.1 eV, or 530% of their size, misses both our first mark of 35% and the looser 0.3 eV that replaced it. Looking afterwards, we found each measured value between our lowest and typical ones, so these quickly made cells' most strained bonds are probably weaker than those that such measurements see. Only two of three measured orders were right, as H₂ came out harder to free from silicon than from its nitride. Two barriers met their mark of 25% on average, which says little: H₂'s release from silicon was 36% too high, and SiO₂'s typical barrier for H₂O matched a value that a model only extrapolates from the growth of cracks.", "known_errors": "In 14 such reactions of small molecules, all four functionals put the top too low against CCSD(T), by 0.16 to 0.23 eV on average (12 to 18%). So their agreement doesn't bound the error, and a rate may be 10³ to 10⁴ times too high at 25 °C, though tunnelling would raise the true one. Their energies of reaction were 0.03 to 0.05 eV off (4 to 8%). At 26 bonds in films, none of them a sulphide or selenide, our second DFT code agreed in r²SCAN+rVV10 to about 0.01 eV (1 to 2%). So did a 2×2×2 mesh, but for In₂O₃ and silicon's Si–Si, where it was 0.05 to 0.08 eV higher (3 to 13%). The search can miss the molecule's lowest pose near a bond, which leaves a barrier too low. The rest is by the learned potential. In a cell twice as wide, tops moved by 0.05 eV on average (3%) and products by 0.08 eV (13%), mostly down. The choice of random bonds leaves a typical value unsure by about 0.2 eV (11% of a top, and 27% of an energy of reaction), and a lowest value depends on these cells' few most strained bonds. In eight cases of silicon's compounds with no metal, a search with twice the effort moved no lowest or median top or energy of reaction by over 0.07 eV (7% of their mean size).", "definitions": "The molecule H–Y splits across one of the film's bonds M–X, to give M–Y and X–H. Here M is S, X is S, and Y is the molecule's Br. Energies over the free gas include the strain of making room in a cell of fixed volume, which a surface would spare, and which can outweigh the bonds' own energies in a dense film or for a large molecule. The molecule reacts alone, inside the film. A second molecule, a surface, a charge or a radical can lower the barrier greatly. Other reactions, as where H goes to an atom that isn't bonded to M, weren't searched, and may be easier or end lower. These products too may lie lower once they have moved further apart. The top is the path's highest saddle, and the barrier counts from the lowest minimum found before it, which is usually the intact molecule near the bond or bound to M. Its way through the film to that minimum isn't included, and may be the slower step. The potential also proposed other forms of the molecule and of the products near the path's two ends, and the ways between those and the path weren't followed. The energy of reaction is that of the products' lowest form found. Where the film relaxed lower once the gas was taken away, energies count from that. Rates are for one bond, by harmonic transition-state theory, with no tunnelling or back reaction. Only the molecule, M, X and X's own H vibrate, none more softly than 60 cm⁻¹. A prefactor goes with the barrier as given, and so holds the zero-point term. The rate at 1 bar is the rate once there times the chance that a molecule is there, in equilibrium with an ideal gas, and free energies have each gas at 1 bar. The film needn't last at these temperatures.", "search": "The cells have 26 such bonds, counting each from both ends. The potential searched 26 at random. At the random ones it found a saddle at 14, products that didn't last at 9 and no path at 3. Those counts aren't DFT's.", "summary_eV": {"the lowest top over the free gas": {"r²SCAN+rVV10": 0.59, "r²SCAN": 0.9, "rev-vdW-DF2": 0.46, "PBE0-D3(BJ)": 0.75}, "the barrier at the bond with the lowest top": {"r²SCAN+rVV10": 1.05, "r²SCAN": 1.06, "rev-vdW-DF2": 0.94, "PBE0-D3(BJ)": 1.26}, "the lowest energy of reaction": {"r²SCAN+rVV10": -0.63, "r²SCAN": -0.38, "rev-vdW-DF2": -0.61, "PBE0-D3(BJ)": -0.72}, "a typical top over the free gas": {"r²SCAN+rVV10": 1.25, "r²SCAN": 1.53, "rev-vdW-DF2": 1.0, "PBE0-D3(BJ)": 1.39, "note": "It's over 3 bonds. The potential found a path of this reaction's own at only 14 of 26 random bonds. A doubt at one of them: The path's stretches weren't all joined by saddles' own descents, so it may have a further hump."}, "a typical barrier": {"r²SCAN+rVV10": 1.58, "r²SCAN": 1.59, "rev-vdW-DF2": 1.35, "PBE0-D3(BJ)": 1.78, "note": "It's over 3 bonds. The potential found a path of this reaction's own at only 14 of 26 random bonds. A doubt at one of them: The path's stretches weren't all joined by saddles' own descents, so it may have a further hump."}, "a typical energy of reaction": {"r²SCAN+rVV10": 0.37, "r²SCAN": 0.66, "rev-vdW-DF2": 0.26, "PBE0-D3(BJ)": 0.35, "note": "It's over 3 bonds. The potential found a path of this reaction's own at only 14 of 26 random bonds."}}, "methods_agree_on": {"the sign of the lowest energy of reaction": true, "the sign of a typical energy of reaction": true, "the order of the bonds' tops": true, "the order of their energies of reaction": true}, "bonds": [{"cell": 1, "atoms_M_and_X": [44, 88], "chosen_for": "a low top", "outcome": "The path has 3 saddles. The barrier counts from another minimum of the molecule's, which lies 0.06 eV under the path's start.", "over_the_free_gas_and_the_bare_film_eV": {"before the top": {"r²SCAN+rVV10": -0.34, "r²SCAN": -0.05, "rev-vdW-DF2": -0.38, "PBE0-D3(BJ)": -0.38}, "top": {"r²SCAN+rVV10": 0.86, "r²SCAN": 1.18, "rev-vdW-DF2": 0.71, "PBE0-D3(BJ)": 0.95}, "products": {"r²SCAN+rVV10": 0.71, "r²SCAN": 1.03, "rev-vdW-DF2": 0.55, "PBE0-D3(BJ)": 0.64}}, "barrier_eV": {"r²SCAN+rVV10": 1.2, "r²SCAN": 1.23, "rev-vdW-DF2": 1.1, "PBE0-D3(BJ)": 1.33}, "r²SCAN+rVV10": {"zero-point_energies_to_add_eV": {"before the top": 0.04, "top": 0.04, "products": 0.08}, "top's_imaginary_wavenumber_with_the_rest_of_the_film_held_per_cm": 413, "each_step's_start,_saddle_and_end_over_the_path's_start,_at_the_search's_settings,_eV": [[0.0, 1.14, 1.03], [1.03, 1.13, 1.05], [0.76, 1.01, 1.0]], "bare_film": {"M's_neighbours_Å": "S 2.06, Ge 2.24", "X's_neighbours_Å": "S 2.05, S 2.06", "angles_at_X_from_M_degrees": [107], "distances_Å": {"M–X": 2.06}, "Bader_charges": {"M": -0.35, "X": 0.02}, "gap_at_Γ_eV": {"r²SCAN+rVV10": 1.96, "PBE0-D3(BJ)": 3.29}}, "before the top": {"distances_Å": {"M–X": 2.06, "M–Y": 7.79, "Y–H": 1.46, "X–H": 6.49}, "Bader_charges": {"M": -0.35, "X": 0.02, "Y": -0.24, "H": 0.17}, "Y's_neighbours_Å": "H 1.46", "gap_at_Γ_eV": {"r²SCAN+rVV10": 1.9, "PBE0-D3(BJ)": 3.23}}, "top": {"distances_Å": {"M–X": 2.08, "M–Y": 3.64, "Y–H": 2.35, "X–H": 1.39}, "Bader_charges": {"M": -0.26, "X": 0.22, "Y": -0.55, "H": 0.17}, "gap_at_Γ_eV": {"r²SCAN+rVV10": 1.84, "PBE0-D3(BJ)": 3.16}}, "products": {"distances_Å": {"M–X": 3.28, "M–Y": 2.28, "Y–H": 3.44, "X–H": 1.36}, "Bader_charges": {"M": -0.22, "X": 0.03, "Y": -0.15, "H": 0.01}, "Y's_neighbours_Å": "S 2.28", "gap_at_Γ_eV": {"r²SCAN+rVV10": 1.94, "PBE0-D3(BJ)": 3.28}}, "atoms_about_M_at_the_top_Å": "S(M) 0.00 0.00 0.00; S(X) 0.35 1.56 1.33; Ge -1.97 0.68 -0.90; H(H) -0.92 1.83 1.82; S 1.07 3.22 0.28; S -3.31 0.77 0.89; Br(Y) -1.46 0.12 3.33", "rates": {"25 °C": {"log10_prefactor_per_s": 12.3, "log10_rate_once_there_per_s": -7.9, "log10_rate_at_1_bar_per_s": -9.9, "its_range_over_the_methods": [-15.3, -7.4], "free_energy_of_reaction_eV": 1.23}, "400 °C": {"log10_prefactor_per_s": 12.4, "log10_rate_once_there_per_s": 3.5, "log10_rate_at_1_bar_per_s": -1.3, "its_range_over_the_methods": [-3.7, -0.2], "free_energy_of_reaction_eV": 1.78}, "900 °C": {"log10_prefactor_per_s": 12.4, "log10_rate_once_there_per_s": 7.3, "log10_rate_at_1_bar_per_s": 1.7, "its_range_over_the_methods": [0.4, 2.4], "free_energy_of_reaction_eV": 2.48}}}, "doubts": ["Some of these results are doubtful; see the notes after them."], "notes_on_the_results": {"doubts": ["The path's stretches weren't all joined by saddles' own descents, so it may have a further hump."]}}, {"cell": 1, "atoms_M_and_X": [88, 44], "chosen_for": "being typical", "outcome": "The path has one saddle.", "over_the_free_gas_and_the_bare_film_eV": {"before the top": {"r²SCAN+rVV10": -0.1, "r²SCAN": 0.21, "rev-vdW-DF2": -0.08, "PBE0-D3(BJ)": -0.2}, "top": {"r²SCAN+rVV10": 1.39, "r²SCAN": 1.7, "rev-vdW-DF2": 1.12, "PBE0-D3(BJ)": 1.59}, "products": {"r²SCAN+rVV10": 0.72, "r²SCAN": 1.02, "rev-vdW-DF2": 0.62, "PBE0-D3(BJ)": 0.66}}, "barrier_eV": {"r²SCAN+rVV10": 1.49, "r²SCAN": 1.49, "rev-vdW-DF2": 1.21, "PBE0-D3(BJ)": 1.79}, "r²SCAN+rVV10": {"zero-point_energies_to_add_eV": {"before the top": 0.04, "top": 0.06, "products": 0.06}, "top's_imaginary_wavenumber_with_the_rest_of_the_film_held_per_cm": 13, "bare_film": {"M's_neighbours_Å": "S 2.05, S 2.06", "X's_neighbours_Å": "S 2.06, Ge 2.24", "angles_at_X_from_M_degrees": [96], "distances_Å": {"M–X": 2.06}, "Bader_charges": {"M": 0.02, "X": -0.35}, "gap_at_Γ_eV": {"r²SCAN+rVV10": 1.96, "PBE0-D3(BJ)": 3.29}}, "before the top": {"distances_Å": {"M–X": 2.07, "M–Y": 3.58, "Y–H": 1.44, "X–H": 2.53}, "Bader_charges": {"M": 0.03, "X": -0.37, "Y": -0.14, "H": 0.16}, "Y's_neighbours_Å": "H 1.44", "gap_at_Γ_eV": {"r²SCAN+rVV10": 1.94, "PBE0-D3(BJ)": 3.27}}, "top": {"distances_Å": {"M–X": 2.49, "M–Y": 2.58, "Y–H": 4.08, "X–H": 1.35}, "Bader_charges": {"M": 0.1, "X": -0.18, "Y": -0.37, "H": 0.05}, "gap_at_Γ_eV": {"r²SCAN+rVV10": 1.39, "PBE0-D3(BJ)": 2.62}}, "products": {"distances_Å": {"M–X": 3.02, "M–Y": 2.25, "Y–H": 5.85, "X–H": 1.35}, "Bader_charges": {"M": 0.06, "X": -0.35, "Y": -0.12, "H": 0.04}, "Y's_neighbours_Å": "S 2.25", "gap_at_Γ_eV": {"r²SCAN+rVV10": 1.87, "PBE0-D3(BJ)": 3.2}}, "atoms_about_M_at_the_top_Å": "S(M) 0.00 0.00 0.00; S 1.02 1.63 -0.63; S(X) 0.30 -1.57 -1.92; Br(Y) -1.44 -0.55 2.07; H(H) -0.08 -2.62 -1.17; Ge -1.81 -0.91 -2.52; S -0.21 1.02 4.26", "rates": {"25 °C": {"log10_prefactor_per_s": 11.7, "log10_rate_once_there_per_s": -13.6, "log10_rate_at_1_bar_per_s": -19.5, "its_range_over_the_methods": [-24.8, -15.0], "free_energy_of_reaction_eV": 1.21}, "400 °C": {"log10_prefactor_per_s": 11.9, "log10_rate_once_there_per_s": 0.7, "log10_rate_at_1_bar_per_s": -5.8, "its_range_over_the_methods": [-8.1, -3.7], "free_energy_of_reaction_eV": 1.74}, "900 °C": {"log10_prefactor_per_s": 11.9, "log10_rate_once_there_per_s": 5.5, "log10_rate_at_1_bar_per_s": -0.9, "its_range_over_the_methods": [-2.3, 0.2], "free_energy_of_reaction_eV": 2.42}}}}, {"cell": 2, "atoms_M_and_X": [56, 89], "chosen_for": "a low top", "outcome": "The path has 2 saddles. The barrier counts from another minimum of the molecule's, which lies 0.08 eV under the path's start.", "over_the_free_gas_and_the_bare_film_eV": {"before the top": {"r²SCAN+rVV10": -0.46, "r²SCAN": -0.16, "rev-vdW-DF2": -0.48, "PBE0-D3(BJ)": -0.51}, "top": {"r²SCAN+rVV10": 0.59, "r²SCAN": 0.9, "rev-vdW-DF2": 0.46, "PBE0-D3(BJ)": 0.75}, "products": {"r²SCAN+rVV10": -0.25, "r²SCAN": 0.05, "rev-vdW-DF2": -0.3, "PBE0-D3(BJ)": -0.27}}, "barrier_eV": {"r²SCAN+rVV10": 1.05, "r²SCAN": 1.06, "rev-vdW-DF2": 0.94, "PBE0-D3(BJ)": 1.26}, "r²SCAN+rVV10": {"zero-point_energies_to_add_eV": {"before the top": 0.04, "top": 0.0, "products": 0.06}, "top's_imaginary_wavenumber_with_the_rest_of_the_film_held_per_cm": 799, "each_step's_start,_saddle_and_end_over_the_path's_start,_at_the_search's_settings,_eV": [[0.0, 0.8, 0.44], [0.44, 0.99, 0.14]], "bare_film": {"M's_neighbours_Å": "S 2.05, Ge 2.26", "X's_neighbours_Å": "S 2.05, Ge 2.25", "angles_at_X_from_M_degrees": [101], "distances_Å": {"M–X": 2.05}, "Bader_charges": {"M": -0.31, "X": -0.31}, "gap_at_Γ_eV": {"r²SCAN+rVV10": 1.5, "PBE0-D3(BJ)": 2.79}}, "before the top": {"distances_Å": {"M–X": 2.04, "M–Y": 3.45, "Y–H": 1.47, "X–H": 6.21}, "Bader_charges": {"M": -0.3, "X": -0.32, "Y": -0.24, "H": 0.19}, "Y's_neighbours_Å": "H 1.47", "gap_at_Γ_eV": {"r²SCAN+rVV10": 1.52, "PBE0-D3(BJ)": 2.81}}, "top": {"distances_Å": {"M–X": 2.8, "M–Y": 2.29, "Y–H": 3.25, "X–H": 1.91}, "Bader_charges": {"M": -0.11, "X": -0.66, "Y": -0.11, "H": 0.2}, "other_bonds_changed": {"made": {"S(M)–H(H)": 1}}, "gap_at_Γ_eV": {"r²SCAN+rVV10": 1.49, "PBE0-D3(BJ)": 2.79}}, "products": {"distances_Å": {"M–X": 3.05, "M–Y": 2.23, "Y–H": 5.06, "X–H": 1.35}, "Bader_charges": {"M": -0.27, "X": -0.3, "Y": -0.09, "H": 0.01}, "Y's_neighbours_Å": "S 2.23", "gap_at_Γ_eV": {"r²SCAN+rVV10": 1.47, "PBE0-D3(BJ)": 2.76}}, "atoms_about_M_at_the_top_Å": "S(M) 0.00 0.00 0.00; H(H) 0.84 1.16 0.19; Br(Y) -2.00 0.23 -1.10; Ge 1.20 -0.84 -1.87; S(X) 2.17 0.88 1.54; S 0.39 3.13 -1.85; Ge 3.81 -0.07 0.53", "rates": {"25 °C": {"log10_prefactor_per_s": 13.2, "log10_rate_once_there_per_s": -4.6, "log10_rate_at_1_bar_per_s": -4.8, "its_range_over_the_methods": [-9.7, -2.7], "free_energy_of_reaction_eV": 0.22}, "400 °C": {"log10_prefactor_per_s": 13.1, "log10_rate_once_there_per_s": 5.2, "log10_rate_at_1_bar_per_s": 1.4, "its_range_over_the_methods": [-0.9, 2.4], "free_energy_of_reaction_eV": 0.72}, "900 °C": {"log10_prefactor_per_s": 13.1, "log10_rate_once_there_per_s": 8.5, "log10_rate_at_1_bar_per_s": 3.5, "its_range_over_the_methods": [2.2, 4.1], "free_energy_of_reaction_eV": 1.36}}}}, {"cell": 4, "atoms_M_and_X": [62, 41], "chosen_for": "being typical", "outcome": "The path has one saddle. The barrier counts from another minimum of the molecule's, which lies 0.03 eV under the path's start.", "over_the_free_gas_and_the_bare_film_eV": {"before the top": {"r²SCAN+rVV10": -0.38, "r²SCAN": -0.15, "rev-vdW-DF2": -0.42, "PBE0-D3(BJ)": -0.44}, "top": {"r²SCAN+rVV10": 1.25, "r²SCAN": 1.47, "rev-vdW-DF2": 0.99, "PBE0-D3(BJ)": 1.38}, "products": {"r²SCAN+rVV10": 0.11, "r²SCAN": 0.37, "rev-vdW-DF2": 0.0, "PBE0-D3(BJ)": 0.12}}, "barrier_eV": {"r²SCAN+rVV10": 1.63, "r²SCAN": 1.62, "rev-vdW-DF2": 1.4, "PBE0-D3(BJ)": 1.82}, "r²SCAN+rVV10": {"zero-point_energies_to_add_eV": {"before the top": 0.03, "top": 0.07, "products": 0.06}, "top's_imaginary_wavenumber_with_the_rest_of_the_film_held_per_cm": 41, "bare_film": {"M's_neighbours_Å": "S 2.06, Ge 2.24", "X's_neighbours_Å": "S 2.06, Ge 2.23", "angles_at_X_from_M_degrees": [94], "distances_Å": {"M–X": 2.06}, "Bader_charges": {"M": -0.33, "X": -0.32}, "gap_at_Γ_eV": {"r²SCAN+rVV10": 1.31, "PBE0-D3(BJ)": 2.73}}, "before the top": {"distances_Å": {"M–X": 2.06, "M–Y": 4.01, "Y–H": 1.44, "X–H": 4.38}, "Bader_charges": {"M": -0.32, "X": -0.31, "Y": -0.2, "H": 0.16}, "Y's_neighbours_Å": "H 1.44", "gap_at_Γ_eV": {"r²SCAN+rVV10": 1.32, "PBE0-D3(BJ)": 2.73}}, "top": {"distances_Å": {"M–X": 2.13, "M–Y": 2.69, "Y–H": 3.74, "X–H": 1.36}, "Bader_charges": {"M": -0.12, "X": -0.01, "Y": -0.52, "H": 0.07}, "gap_at_Γ_eV": {"r²SCAN+rVV10": 1.32, "PBE0-D3(BJ)": 2.7}}, "products": {"distances_Å": {"M–X": 2.85, "M–Y": 2.25, "Y–H": 5.27, "X–H": 1.35}, "Bader_charges": {"M": -0.24, "X": -0.24, "Y": -0.16, "H": 0.0}, "Y's_neighbours_Å": "S 2.25", "gap_at_Γ_eV": {"r²SCAN+rVV10": 1.29, "PBE0-D3(BJ)": 2.71}}, "atoms_about_M_at_the_top_Å": "S(M) 0.00 0.00 0.00; S(X) -0.56 -0.98 -1.80; Ge 1.61 1.19 -1.21; H(H) -1.85 -1.14 -1.41; Br(Y) -1.40 -0.49 2.24; Ge -1.16 0.94 -3.09", "rates": {"25 °C": {"log10_prefactor_per_s": 11.6, "log10_rate_once_there_per_s": -15.9, "log10_rate_at_1_bar_per_s": -16.9, "its_range_over_the_methods": [-20.6, -12.6], "free_energy_of_reaction_eV": 0.59}, "400 °C": {"log10_prefactor_per_s": 11.9, "log10_rate_once_there_per_s": -0.3, "log10_rate_at_1_bar_per_s": -4.4, "its_range_over_the_methods": [-6.1, -2.4], "free_energy_of_reaction_eV": 1.09}, "900 °C": {"log10_prefactor_per_s": 11.9, "log10_rate_once_there_per_s": 4.9, "log10_rate_at_1_bar_per_s": 0.0, "its_range_over_the_methods": [-1.0, 1.1], "free_energy_of_reaction_eV": 1.74}}}}, {"cell": 5, "atoms_M_and_X": [55, 51], "chosen_for": "being typical", "outcome": "The path has 2 saddles. With the rest of the film held, the reacting atoms have no unstable vibration at the top, so their softest stands in for it, and any rate is rougher.", "over_the_free_gas_and_the_bare_film_eV": {"before the top": {"r²SCAN+rVV10": -0.5, "r²SCAN": -0.23, "rev-vdW-DF2": -0.52, "PBE0-D3(BJ)": -0.53}, "top": {"r²SCAN+rVV10": 1.11, "r²SCAN": 1.41, "rev-vdW-DF2": 0.91, "PBE0-D3(BJ)": 1.21}, "products": {"r²SCAN+rVV10": 0.29, "r²SCAN": 0.58, "rev-vdW-DF2": 0.15, "PBE0-D3(BJ)": 0.29}}, "barrier_eV": {"r²SCAN+rVV10": 1.61, "r²SCAN": 1.65, "rev-vdW-DF2": 1.43, "PBE0-D3(BJ)": 1.74}, "r²SCAN+rVV10": {"zero-point_energies_to_add_eV": {"before the top": 0.02, "top": 0.07, "products": 0.06}, "each_step's_start,_saddle_and_end_over_the_path's_start,_at_the_search's_settings,_eV": [[0.0, 1.6, 1.02], [1.17, 1.48, 0.8]], "bare_film": {"M's_neighbours_Å": "S 2.06, Ge 2.23", "X's_neighbours_Å": "S 2.06, Ge 2.25", "angles_at_X_from_M_degrees": [102], "distances_Å": {"M–X": 2.06}, "Bader_charges": {"M": -0.32, "X": -0.32}, "gap_at_Γ_eV": {"r²SCAN+rVV10": 1.48, "PBE0-D3(BJ)": 2.72}}, "before the top": {"distances_Å": {"M–X": 2.06, "M–Y": 5.92, "Y–H": 1.43, "X–H": 5.75}, "Bader_charges": {"M": -0.33, "X": -0.32, "Y": -0.14, "H": 0.16}, "Y's_neighbours_Å": "H 1.43", "gap_at_Γ_eV": {"r²SCAN+rVV10": 1.5, "PBE0-D3(BJ)": 2.74}}, "top": {"distances_Å": {"M–X": 2.03, "M–Y": 3.58, "Y–H": 3.05, "X–H": 1.38}, "Bader_charges": {"M": -0.2, "X": 0.0, "Y": -0.63, "H": 0.1}, "gap_at_Γ_eV": {"r²SCAN+rVV10": 1.05, "PBE0-D3(BJ)": 2.31}}, "products": {"distances_Å": {"M–X": 2.68, "M–Y": 2.28, "Y–H": 5.38, "X–H": 1.35}, "Bader_charges": {"M": -0.22, "X": -0.28, "Y": -0.2, "H": 0.04}, "Y's_neighbours_Å": "S 2.28", "gap_at_Γ_eV": {"r²SCAN+rVV10": 1.58, "PBE0-D3(BJ)": 2.84}}, "atoms_about_M_at_the_top_Å": "S(M) 0.00 0.00 0.00; S(X) 0.43 -1.96 -0.32; Ge -1.02 0.38 -2.00; H(H) 1.25 -1.80 -1.42; Ge -1.67 -2.82 -1.26; Br(Y) 3.03 0.64 -1.78", "rates": {"25 °C": {"log10_prefactor_per_s": 10.8, "log10_rate_once_there_per_s": -16.4, "log10_rate_at_1_bar_per_s": -16.4, "its_range_over_the_methods": [-19.7, -13.3], "free_energy_of_reaction_eV": 0.77}, "400 °C": {"log10_prefactor_per_s": 10.9, "log10_rate_once_there_per_s": -1.1, "log10_rate_at_1_bar_per_s": -3.5, "its_range_over_the_methods": [-5.7, -2.0], "free_energy_of_reaction_eV": 1.3}, "900 °C": {"log10_prefactor_per_s": 11.0, "log10_rate_once_there_per_s": 4.1, "log10_rate_at_1_bar_per_s": 0.4, "its_range_over_the_methods": [-0.9, 1.3], "free_energy_of_reaction_eV": 1.96}}}, "doubts": ["Some of these results are doubtful; see the notes after them."], "notes_on_the_results": {"doubts": ["The path's stretches weren't all joined by saddles' own descents, so it may have a further hump."]}}, {"cell": 5, "atoms_M_and_X": [71, 100], "chosen_for": "low products", "outcome": "The path has one saddle.", "over_the_free_gas_and_the_bare_film_eV": {"before the top": {"r²SCAN+rVV10": -0.5, "r²SCAN": -0.23, "rev-vdW-DF2": -0.52, "PBE0-D3(BJ)": -0.53}, "top": {"r²SCAN+rVV10": 1.26, "r²SCAN": 1.56, "rev-vdW-DF2": 1.09, "PBE0-D3(BJ)": 1.34}, "products": {"r²SCAN+rVV10": -0.63, "r²SCAN": -0.38, "rev-vdW-DF2": -0.61, "PBE0-D3(BJ)": -0.72}}, "barrier_eV": {"r²SCAN+rVV10": 1.76, "r²SCAN": 1.8, "rev-vdW-DF2": 1.61, "PBE0-D3(BJ)": 1.87}, "r²SCAN+rVV10": {"zero-point_energies_to_add_eV": {"before the top": 0.02, "top": 0.07, "products": 0.07}, "top's_imaginary_wavenumber_with_the_rest_of_the_film_held_per_cm": 54, "bare_film": {"M's_neighbours_Å": "S 2.06, Ge 2.28", "X's_neighbours_Å": "S 2.06, Ge 2.31", "angles_at_X_from_M_degrees": [114], "distances_Å": {"M–X": 2.06}, "Bader_charges": {"M": -0.3, "X": -0.3}, "gap_at_Γ_eV": {"r²SCAN+rVV10": 1.48, "PBE0-D3(BJ)": 2.72}}, "before the top": {"distances_Å": {"M–X": 2.06, "M–Y": 3.68, "Y–H": 1.43, "X–H": 5.83}, "Bader_charges": {"M": -0.29, "X": -0.31, "Y": -0.14, "H": 0.16}, "Y's_neighbours_Å": "H 1.43", "gap_at_Γ_eV": {"r²SCAN+rVV10": 1.5, "PBE0-D3(BJ)": 2.74}}, "top": {"distances_Å": {"M–X": 2.04, "M–Y": 3.09, "Y–H": 2.92, "X–H": 1.38}, "Bader_charges": {"M": -0.18, "X": -0.01, "Y": -0.6, "H": 0.11}, "gap_at_Γ_eV": {"r²SCAN+rVV10": 0.69, "PBE0-D3(BJ)": 1.8}}, "products": {"distances_Å": {"M–X": 3.17, "M–Y": 2.2, "Y–H": 6.45, "X–H": 1.35}, "Bader_charges": {"M": -0.25, "X": -0.37, "Y": -0.08, "H": 0.04}, "Y's_neighbours_Å": "S 2.20", "gap_at_Γ_eV": {"r²SCAN+rVV10": 1.46, "PBE0-D3(BJ)": 2.69}}, "atoms_about_M_at_the_top_Å": "S(M) 0.00 0.00 0.00; S(X) -1.52 -0.46 -1.28; Ge 0.93 1.88 -0.91; H(H) -2.36 -0.77 -0.23; Br(Y) -1.66 -0.35 2.58; Ge -1.97 -2.81 -2.20; S -4.71 -0.63 0.78", "rates": {"25 °C": {"log10_prefactor_per_s": 10.5, "log10_rate_once_there_per_s": -19.2, "log10_rate_at_1_bar_per_s": -19.2, "its_range_over_the_methods": [-22.3, -16.7], "free_energy_of_reaction_eV": -0.13}, "400 °C": {"log10_prefactor_per_s": 10.7, "log10_rate_once_there_per_s": -2.5, "log10_rate_at_1_bar_per_s": -4.8, "its_range_over_the_methods": [-7.0, -3.5], "free_energy_of_reaction_eV": 0.4}, "900 °C": {"log10_prefactor_per_s": 10.7, "log10_rate_once_there_per_s": 3.1, "log10_rate_at_1_bar_per_s": -0.4, "its_range_over_the_methods": [-1.7, 0.4], "free_energy_of_reaction_eV": 1.08}}}}], "run_times": ["r²SCAN+rVV10 relaxation of the film alone, in VASP, 5 runs (102 atoms): 590 to 1,249 s each on 16 vCPUs (AMD EPYC, Intel Xeon).", "a search for the reaction's paths with the learned potential PET-MAD and D3(BJ), 5 runs (104 atoms): 896 to 3,148 s each on 8 vCPUs (AMD EPYC, Intel Xeon).", "r²SCAN+rVV10 search for the saddle and its two sides, in VASP, with the learned potential PET-MAD choosing the steps, 6 runs (104 atoms): 6,812 to 16,437 s each on 16 vCPUs (AMD EPYC).", "r²SCAN+rVV10 relaxation of the products, in VASP, with the learned potential PET-MAD choosing the steps, 6 runs (104 atoms): 524 to 1,553 s each on 16 vCPUs (AMD EPYC).", "single points in r²SCAN+rVV10, then rev-vdW-DF2, then r²SCAN, then PBE0-D3(BJ), in VASP, 23 runs (2 to 104 atoms): 338 to 12,588 s each on 16 vCPUs (AMD EPYC, Intel Xeon).", "r²SCAN+rVV10 vibrations of the reacting atoms, by finite differences, in VASP, 24 runs (102 to 104 atoms): 1,719 to 5,542 s each on 16 vCPUs (AMD EPYC, Intel Xeon).", "r²SCAN+rVV10 single points with no spin, opposed spins and as a triplet, in VASP, 12 runs (104 atoms): 1,667 to 6,310 s each on 16 vCPUs (AMD EPYC, Intel Xeon).", "r²SCAN+rVV10 relaxation of the film once the gas is taken out, in VASP, with the learned potential PET-MAD choosing the steps, 6 runs (102 atoms): 590 to 1,584 s each on 16 vCPUs (AMD EPYC, Intel Xeon).", "r²SCAN+rVV10 relaxation and vibrations of the free gas, in VASP (2 atoms): 370 s on 16 vCPUs (AMD EPYC)."]}